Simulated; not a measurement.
{"formula": "Mn(OH)Br", "space_group": "C2/m", "property": "band gap", "method": {"name": "HSE06, without phonons or spin–orbit coupling", "program": "dft"}, "notes": ["Whether the gap is direct is judged in the zone of the magnetic cell, which is twice as large as the crystal's primitive cell and folds its bands.", "Excitations within a partly filled d shell can absorb light far below this gap.", "The remaining notes are on the crystal's structure and ground state.", "r²SCAN+U+rVV10 can choose the wrong magnetic order, or give one to a crystal that really has none."], "structure": {"cell": {"a": 11.917, "b": 3.613, "c": 6.136, "beta": 110.28}, "sites": [["Mn", "4i", 0.2371, 0, 0.2727], ["O", "4i", 0.3355, 0, 0.643], ["H", "4i", 0.4219, 0, 0.6913], ["Br", "4i", 0.1057, 0, 0.8178]], "relaxed_in": "r²SCAN+U+rVV10 (U = 1.7 eV on Mn)", "starting_structure": "a calculated one, made by putting other elements into a structure from the Materials Project or the Crystallography Open Database and relaxing it with the learned potential PET-OMat"}, "values": {"band_gap_eV": 4.34, "gap_type": "indirect", "least_direct_gap_eV": 4.38, "sizes_of_the_largest_moments_within_atomic_spheres_μB": {"Mn": 4.22}}, "ground_state": {"method": "r²SCAN+U+rVV10", "program": "dft", "energy_above_hull_meV_per_atom": 0, "band_gap_eV": 3.53, "magnetic_order": "antiferromagnetic"}, "notes_on_the_results": {"on_the_method": {"known_error": "We have no test on such salts of divalent manganese, and in our tests on ten ionic halides without moments, to which it gave 4 to 6 eV, HSE06 was 1.1 to 2.6 eV narrower than the measured band gap."}}, "run_times": {"this_property": ["HSE06 single point with band energies (16 atoms, 3×3×3 k-mesh, bands at 10 k-points, spin-polarised): 28 s on 16 vCPUs (AMD EPYC)."]}}